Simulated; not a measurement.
{"formula": "Cd2SnO4", "space_group": "Pbam", "property": "Mössbauer parameters", "of": {"nucleus": "119Sn"}, "method": {"name": "r²SCAN", "program": "dft", "known_error": "In our tests its isomer shifts missed 27 measured ones by 0.12 mm/s on average, and its splittings were typically a quarter off, and too large for tin(II)."}, "notes": ["The parameters are for atoms at rest. Velocities are for the γ ray of 23.87 keV. The splitting has the sign of eQVzz, for the excited level's tabulated quadrupole moment Q of −132 mb (Stone, IAEA, INDC(NDS)-0833, 2021).", "The isomer shift is against CaSnO₃ or SnO₂, from the density at the nucleus by a straight line that is fitted to the measured shifts of 27 sites. How well it ranks similar crystals hasn't been tested.", "Spin–orbit coupling is left out, which can move the gradients at and beside Sn. In our tests it moved some heavy elements' by next to nothing, and Bi's in Bi₂Se₃ by over half.", "Where the asymmetry is near 1, the signs and Vzz's axis say little.", "The remaining notes are on the crystal's structure and ground state.", "The gap of an oxide of Zn, Cd, In or tetravalent Sn in r²SCAN is often half the real one."], "structure": {"cell": {"a": 5.586, "b": 9.935, "c": 3.2}, "sites": [["Cd", "4g", 0.06, 0.3233, 0], ["Sn", "2b", 0, 0, 0.5], ["O", "4g", 0.2343, 0.0408, 0], ["O", "4h", 0.1361, 0.8082, 0.5]], "relaxed_in": "r²SCAN", "starting_structure": "a measured one from the Crystallography Open Database"}, "values": {"sites": {"Sn": {"isomer_shift_mm_per_s": 0.25, "quadrupole_splitting_mm_per_s": -0.85, "Vzz_1e21_V_per_m2": 9.23, "asymmetry": 0.84, "Vzz_axis": "at 86° to its shortest bond (to O)"}}}, "ground_state": {"method": "r²SCAN", "program": "dft", "energy_above_hull_meV_per_atom": 0, "magnetic_order": "none"}, "notes_on_the_results": {"notes": ["By Löwdin's projections, Sn's valence shell holds 0.87 s and 1.55 p electrons, of which the p orbital along the axis of Vzz holds 0.51 electrons, and the two across it 0.52 each on average. These counts move charge from anions to cations, so they compare only between sites with like neighbours, and to about 0.03 electron. In our tests an imbalance of under 0.2 electron followed the gradient poorly. In a few test crystals an s electron was worth about +3.6 mm/s of shift, and a p electron −0.4."]}, "run_times": {"this_property": ["r²SCAN single point with electric field gradients (14 atoms, 216 k-points): 10 s on 4 vCPUs (AMD EPYC).", "r²SCAN single point (14 atoms, 216 k-points): 19 s on 4 vCPUs (AMD EPYC).", "Together these used 1.9 vCPU-minutes."]}}